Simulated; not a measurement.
{"formula": "Ba3Si2P4", "space_group": "C2/c", "property": "refractive index and optical absorption", "method": {"name": "r²SCAN+rVV10 by independent particles, moved to HSE06's gap, without excitons, local fields, phonons or spin–orbit coupling", "program": "dft", "known_error": "In our tests on 54 crystals with direct gaps over 1.2 eV, it missed the refractive index measured below the gap by 3% on average, while Abbe numbers were about a quarter too high, and absorption near the edge was often only half the measured."}, "notes": ["The onsets share the error of HSE06's gap. In our tests on 150 semiconductors to which it gave 1 to 4 eV, HSE06 missed the measured gap by 0.3 eV on average, and was up to about 1 eV too narrow in ionic ones."], "caution": "The crystal's structure or ground state is in some doubt; see the notes after the results.", "values": {"refractive_index_at_long_wavelengths": 3.16, "electronic_permittivity": 9.97, "refractive_index_at_589_nm": 3.71, "refractive_index_at_589_nm_by_polarisation": {"along b": 3.64, "perpendicular to the bc plane": 3.51, "along c": 3.99}, "birefringence_at_long_wavelengths": 0.275, "birefringence_at_589_nm": 0.472, "abbe_number": null, "onset_of_direct_absorption_at_1_per_μm_eV": 1.3, "onset_above_band_gap_eV": 0.22, "onset_of_direct_absorption_at_10_per_μm_eV": 1.96, "direct_absorption_at_589_nm_per_μm": 20, "efficiency_of_an_ideal_solar_cell_0.5_μm_thick_by_direct_absorption_percent": 27.2}, "structure": {"cell": {"a": 15.71, "b": 8.92, "c": 6.864, "beta": 95.62}, "sites": [["Ba", "4e", 0, 0.005, 0.25], ["Ba", "8f", 0.1254, 0.3718, 0.5376], ["Si", "8f", 0.1919, 0.1556, 0.9991], ["P", "8f", 0.0716, 0.2787, 0.0153], ["P", "8f", 0.2094, 0.0589, 0.6872]], "relaxed_in": "r²SCAN+rVV10", "starting_structure": "a calculated one from the Alexandria database"}, "ground_state": {"method": "r²SCAN+rVV10", "program": "dft", "energy_above_hull_meV_per_atom": 99, "magnetic_order": "none"}, "notes_on_the_results": {"notes": ["Every transition is moved up by 0.40 eV, which makes the least direct gap 1.08 eV, as in HSE06. That is also its band gap, to within 0.02 eV.", "The transition across r²SCAN+rVV10's least direct gap, at Γ, is weak: its Kane energy 2|p|²/m is 0.38 eV, as a mean over polarisations. The first transition at that point whose mean Kane energy is 1 eV or more lies 1.28 eV higher.", "Some polarisation reaches 1 per μm at 1.11 eV, and at 1.44 eV all of them do, a spread of 0.34 eV. The first polarisation lies at 29° from c and the last along b, 90° apart.", "Up to 8 eV, the mean ε₂, smoothed by 0.1 eV, has peaks of 11 at 4.1 eV and 11 at 5.2 eV.", "Light of 589 nm lies above the direct gap, so the index there is the real part of a complex one, which we haven't tested and which can change fast with the wavelength. The mean index doesn't rise from 656 nm to 486, where it is 3.87 and 3.55, so it has no Abbe number.", "Sunlight (AM1.5G) offers 44.8 mA/cm² above the band gap of 1.07 eV, of which a film 500 nm thick on a mirror, with no reflection at its front, absorbs 38.1. With only the radiative loss of a perfect absorber with that gap, a film's efficiency would be 27.2%.", "The remaining notes are on the crystal's structure and ground state.", "Another structure of this formula, one built by analogy with a form of Ba₃Si₂As₄, in space group C2/c too but with its atoms arranged differently, lies 94 meV per atom below the crystal.", "At its size, the gap in r²SCAN+rVV10 is typically 20 to 40% too narrow, by our tests, and can be under half the real one."]}, "run_times": {"this_property": ["HSE06 single point with band energies (18 atoms, 30 k-points, bands at 5 k-points): 23 s on 32 vCPUs (Intel Xeon).", "r²SCAN+rVV10 single point with independent-particle optics (18 atoms, 80 k-points, 40-point k-mesh for the optics, 174 bands, k·p interpolation between the k-points): 23 s on 16 vCPUs (AMD EPYC).", "r²SCAN+rVV10 single point with independent-particle optics (18 atoms, 80 k-points, 1 k-point for the optics, 58 empty bands): 15 s on 16 vCPUs (AMD EPYC).", "Together these used 22 vCPU-minutes."]}}